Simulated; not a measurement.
{"formula": "ZnSnAs2", "space_group": "I-42d", "property": "the elastic constants, and the bulk, shear and Young's moduli", "method": {"name": "small strains, starting from the crystal as relaxed in r²SCAN+rVV10", "program": "our DFT code", "run_in": "r²SCAN+rVV10", "as_run": ["Our DFT code strained the relaxed crystal, in r²SCAN+rVV10."], "in_general": "The cell is strained slightly along each independent direction, its atoms are relaxed, and the elastic constants are read from the stresses, in the ground state's own method and magnetic order. The moduli are Hill's means for a dense polycrystal at 0 K. They say how a perfect crystal gives at first, and nothing of when it yields or breaks. Our DFT code, VASP or ABINIT gives the forces and stresses, and our own scripts fit the constants to them. Outside our DFT code they also relax the atoms, and they correct VASP's stress for its cutoff."}, "notes": ["Our DFT code strained the relaxed crystal, in r²SCAN+rVV10."], "values": {"bulk_modulus_in_GPa": 65, "shear_modulus_in_GPa": 36, "Young's_modulus_in_GPa": 90}, "structure": {"cell": {"a": 5.84, "c": 11.715}, "sites": [["Zn", "4a", 0, 0, 0], ["Sn", "4b", 0, 0, 0.5], ["As", "8d", 0.2262, 0.25, 0.125]], "relaxed_in": "r²SCAN+rVV10", "starting_structure": "a measured one from the Crystallography Open Database"}, "notes_on_the_results": {"notes": ["Elastic constants in GPa (atoms relaxed under strains of about 1%, x along a and y in the plane of a and b): C₁₁ = 95.4, C₁₂ = 49.5, C₁₃ = 49.0, C₃₃ = 97.6, C₄₄ = 47.1, C₆₆ = 47.2.", "A polycrystal, by Hill's mean: bulk modulus 64.8 GPa, shear modulus 35.6 GPa, Young's modulus 90.3 GPa, Poisson's ratio 0.27."]}, "run_times": {"this_calculation": ["Our DFT code, r²SCAN+rVV10 relaxation in a fixed cell for the elastic constants, 4 runs (8 atoms, 12×12×12 k-mesh): from 5.3 min (5 steps) to 14 min (6 steps) on 16 vCPUs (Intel Xeon), summing to 39 min."]}}